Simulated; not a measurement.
{"film": "amorphous In–Ga oxide (In:Ga = 2:1)", "defect": "one added H", "method": "Plane-wave PAW DFT in VASP 6.6.1, with the potentials In_d, Ga_d_GW, Zn, O and H, at 450 eV, in a periodic amorphous cell of about 72 metal atoms, made self-consistent at the one k-point (¼, ¼, ¼). Each run begins with a rough one in PBEsol, which in a charged cell gives a BRMIX warning, as it starts from neutral atoms. Every run is a single point at a structure that r²SCAN relaxed in our DFT code, in a cell that a learned potential had quenched. A defect's structure is a minimum from a search about one site. It needn't be the lowest there, nor its charge the stable one. The cell has one defect for about 100 O, and a uniform background cancels any charge. Its O are matched to the perfect film's by the least movement, which also names any vacant site, and a distance from the defect is from the nearest of that site and its H. r²SCAN and LAK are meta-GGAs, and HSE06 is a screened hybrid. A quadrupole coupling, as NMR sees it, is C_Q = eQV_zz/h, where V_zz is the largest principal value in size of the electric field gradient at the nucleus, with the atoms at rest and no spin. η is that tensor's asymmetry, from 0 to 1, and near 1 the sign of C_Q means little. Q is 2.85783 for ²H, −25.58 for ¹⁷O, 772 for ¹¹⁵In, 107 for ⁷¹Ga and 122 for ⁶⁷Zn, in mb (Pyykkö, Mol. Phys. 116, 1328, 2018), the last good to 8%. The cores are frozen, so their polarisation is left out. The atoms described are any H, any hydroxyl's O, the nearest metal to any H on metal and, where electrons are trapped, the nearby metal or pair of metals whose spheres gain most s electrons in r²SCAN. Beside an H, those must also match the metals that hold the electrons in our DFT code. If that leaves no O or no metal, the most changed one is added, which is that within 4 Å whose 1s level the defect moves most, up or down. In, Ga and Zn count as bonded to O within 2.65, 2.35 and 2.5 Å, and to H within 2.45, 2.2 and 2.25, and H to O within 1.3.", "film's_making": "The film is modelled by 8 cubic, periodic and stoichiometric cells of 180 atoms, with no surface and no hydrogen of their own. A learned potential cooled each from a melt, at 10 K/ps from 1,900 to 700 K, at no pressure. r²SCAN relaxed the cells to zero pressure, though a cube keeps a shear stress of about 1 GPa, and aged them: it put a vacancy (neutral, and +2) or a proton at each O, or a hydride beside each metal atom, relaxed, undid that and relaxed again, and kept any form that was over 0.04 eV lower with no O–O or metal–metal bond. A wider search can still find lower ones. A sputtered or ALD film isn't made so, and its structure may differ.", "known_errors": "Against PySCF's r²SCAN with all electrons in 11 small molecules, the gradients at In, Ga and Zn were on average 10 to 12% too small with the usual potentials, and 2 to 4% with semicore ones, which free the next s and p shells. With either they were about 4% too small at O, and 3% too large at H. In four cells of amorphous InGaZnO₄, semicore potentials raised In's by 10%, Ga's by 9% and Zn's by 4%. No value here is corrected for that. In five defects' cells with the usual potentials, a cutoff of 600 eV or four k-points moved an element's in r²SCAN by under 1% on average. No larger cell was tried, and no second code has repeated a film.", "lab_check": "Against seven measured couplings of Zn, Ga and O in crystalline oxides and hydroxides, r²SCAN's median miss was 20%, which misses our bar of 15%, LAK's 20% and HSE06's 18%. r²SCAN's were 20 to 26% too small at three Ga, 43% at the one Zn, and up to 17% too large at three O. With semicore potentials, which we tried afterwards, its median miss was 18%. We found none at In or H, or in a film.", "series": "Quadrupole couplings: added H atoms in amorphous In–Ga oxide (In:Ga = 2:1)", "cell": {"name": "cell 8, site 142", "atoms_with_no_defect": "In48 Ga24 O108", "side_Å": 13.11, "film's_density_g/cm³": 6.44}, "charge": "−1", "hydrogen_is": "a hydroxyl", "atoms_within_4_Å_of_the_defect_or_described_below,_by_their_numbers_in_this_cell,_xyz_in_Å": "H 180: 0.00 0.00 0.00; O 93: -0.45 0.53 -0.70; O 82: -0.52 -1.39 1.04; O 106: 0.52 1.40 1.82; In 22: -2.31 -0.69 0.12; O 142: 1.91 -0.51 -1.49; In 20: -0.08 -1.00 -2.28; In 23: 0.67 2.44 -0.11; In 3: -0.42 -0.18 2.85; O 80: -2.33 0.66 1.80; Ga 71: 0.10 -3.10 0.71; O 74: -2.14 -1.55 -1.82; O 125: -1.40 3.00 0.08; Ga 67: 2.79 -1.74 -0.44; O 138: -0.14 -3.12 -1.39; O 103: 2.95 -1.25 1.33; In 6: 2.59 0.83 2.22; O 145: 2.87 2.05 0.43; Ga 55: -2.47 2.48 1.47; In 39: 2.36 1.31 -2.73; O 92: 1.89 -3.40 -0.13; O 114: 1.68 -0.58 3.55; O 108: 1.62 3.16 -1.83; In 1: -0.79 1.77 -3.59", "about_this_form": ["In r²SCAN this form's highest filled level lies over the conduction edge or within 0.3 eV of it, so in a larger cell the band may take its electrons.", "Its H is bonded as at charge +1, and metals nearby trap the two further electrons. Except in Ga-rich films with no In, such forms nearly always lie over their site's form at +1 in HSE06, even with the Fermi level at the conduction edge.", "The film doesn't go back once this defect is undone, so its changes include a lasting rearrangement."], "nuclei": [{"nucleus": "²H of atom 180", "is": "a hydroxyl's H", "neighbours_(and_how_many_O_each_metal_has)": "nearest O at 0.982 and 1.81 Å; its O has In at 2.24 Å (5 O), In at 2.29 Å (6 O), In at 2.37 Å (6 O)", "C_Q_MHz": {"r²SCAN": 0.244, "LAK": 0.243, "HSE06": 0.247}, "η": {"r²SCAN": 0.05, "LAK": 0.05, "HSE06": 0.05}}, {"nucleus": "¹⁷O of atom 93", "is": "a hydroxyl's O", "neighbours_(and_how_many_O_each_metal_has)": "In at 2.24 Å (5 O), In at 2.29 Å (6 O), In at 2.37 Å (6 O); H at 0.982 Å", "from_the_defect_Å": 0.98, "in_the_perfect_film": "In at 2.06 Å (5 O), In at 2.15 Å (6 O), In at 2.28 Å (6 O), In at 2.42 Å (6 O)", "moved_from_there_Å": 1.6, "in_the_perfect_film_in_r²SCAN": {"C_Q_MHz": 2.24, "η": 0.94}, "C_Q_MHz": {"r²SCAN": 4.57, "LAK": -4.89, "HSE06": 4.69}, "η": {"r²SCAN": 0.95, "LAK": 0.92, "HSE06": 0.86}}, {"nucleus": "¹¹⁵In of atom 1", "is": "a metal with a share of the trapped electrons", "neighbours": "O at 2.13, 2.17, 2.24 and 2.40 Å; nearest metal Ga at 2.99 Å", "from_the_defect_Å": 4.08, "in_the_perfect_film": "O at 2.06, 2.07, 2.10, 2.14 and 2.25 Å; nearest metal Ga at 2.89 Å", "moved_from_there_Å": 0.25, "s_electrons_gained_in_r²SCAN": 0.16, "in_the_perfect_film_in_r²SCAN": {"C_Q_MHz": 216, "η": 0.83}, "C_Q_MHz": {"r²SCAN": -238, "LAK": -259, "HSE06": -259}, "η": {"r²SCAN": 0.75, "LAK": 0.68, "HSE06": 0.72}}], "other_atoms_within_4_Å": {"columns": "the atom (and its neighbours), its distance from the defect in Å, C_Q in MHz in the perfect film in r²SCAN, the same here in r²SCAN, LAK and HSE06, and η here in r²SCAN", "rows": ["O 82 (In2Ga, was In3Ga) 1.81 1.53 4.19 3.91 4.44 0.88", "O 106 (In4) 2.36 -2.91 -2.59 2.50 -2.71 0.99", "In 22 (6 O, was 5 O) 2.42 225 216 214 227 0.53", "O 142 (In2Ga) 2.48 5.01 5.69 5.37 5.85 0.75", "In 20 (5 O, was 6 O) 2.50 141 235 225 242 0.94", "In 23 (6 O) 2.54 -233 -195 -194 -207 0.40", "In 3 (6 O) 2.89 -199 -309 -306 -326 0.37", "O 80 (In3Ga) 3.02 -2.99 -2.46 -2.38 -2.52 0.23", "Ga 71 (5 O) 3.19 -10.9 -13.4 -13.6 -14.0 0.81", "O 74 (In4) 3.21 -2.45 -2.22 -2.08 -2.29 0.90", "O 125 (InGa2) 3.32 5.29 5.58 5.18 5.82 0.28", "Ga 67 (4 O) 3.32 21.5 20.6 20.7 21.3 0.74", "O 138 (In2Ga2) 3.42 -2.36 -2.17 -2.15 -2.22 0.21", "O 103 (InGa2, was In2Ga2) 3.47 -3.92 -4.22 -4.07 -4.32 0.87", "In 6 (6 O) 3.51 232 238 234 249 0.68", "O 145 (In3Ga) 3.55 2.85 3.05 3.01 3.07 0.77", "Ga 55 (4 O) 3.80 -2.6 4.2 4.1 4.3 0.81", "In 39 (5 O, was 6 O) 3.84 -123 153 144 156 0.70", "O 92 (InGa3, was InGa2) 3.89 4.56 3.44 3.34 3.51 0.68", "O 114 (In2Ga2) 3.97 -1.95 -1.55 -1.50 -1.61 0.46", "O 108 (In3) 4.00 5.94 6.26 5.92 6.53 0.34"]}, "run_times": ["r²SCAN ground state, with core levels and field gradients, in VASP, 2 runs (180 to 181 atoms): 628 to 670 s each on 16 vCPUs (Intel Xeon).", "LAK ground state, with core levels and field gradients, in VASP (181 atoms): 951 s on 16 vCPUs (AMD EPYC).", "HSE06 ground state, with core levels and field gradients, in VASP (181 atoms): 2,790 s on 16 vCPUs (AMD EPYC)."]}